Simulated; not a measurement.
{"molecule": "TiCl3Br", "what": "How bromotrichlorotitanium ionises, takes up an electron and breaks into ions, in the gas", "formula": "BrCl3Ti", "about": "Each species is calculated as one molecule in vacuum, in its lowest form found. Molecules are chosen to fill series, and some have never been made.", "series": ["The ions of MCl3Br, in the gas", "The ions of TiCl3X, in the gas", "The ions of TiClₙBr, in the gas", "The ions of TiCl₄₋ₙBrₙ, in the gas", "Ions by the loss of Cl from MCl3Br, in the gas", "Ions by the loss of Cl from TiCl3X, in the gas", "Ions by the loss of Cl from TiClₙBr, in the gas", "Ions by the loss of Cl from TiCl₄₋ₙBrₙ, in the gas", "Ions by the loss of Br from MCl3Br, in the gas", "Ions by the loss of X from TiCl3X, in the gas", "Ions by the loss of Br from TiClₙBr, in the gas", "Ions by the loss of Br from TiCl₄₋ₙBrₙ, in the gas"], "method": {"program": "PySCF 2.15.1, with density fitting. Our own code converges most of its orbitals, by direct minimisation, moves the atoms, and does some of its sums in a faster order.", "structures": "Relaxed in ωB97X-D3(BJ) and def2-TZVP (def2-SVP on C and H past 12 atoms), with core potentials beyond Kr, and with diffuse s and p functions for an anion. Differences of its forces gave the harmonic vibrations. Hirshfeld's charges and spins rest on spherical, spin-restricted Hartree–Fock atoms in their ground configurations, with fractional fillings.", "search": "A neutral's shapes, conformers and spins were searched with the learned potential OrbMol-v2, and then with DFT. Each ion was relaxed in its likely spins, first in def2-SVP, from the neutral's structure, from forms that the potential proposed and, with up to 8 atoms, from stretched and bent ones. It's the lowest form that any start reached, even if its bonds changed. Other isomers weren't searched for, and may lie lower.", "energies": "Differences of single points on those structures, with all electrons and scalar relativity (X2C), in x2c-TZVPPall with diffuse s, p and d functions (on H, x2c-TZVPall with a diffuse s). Each electronic state is the lowest found in ωB97X-D3(BJ), and the other methods start from it. Open shells are unrestricted, and so is a singlet where that was found to lower it. The main method is ωB97M-V, whose VV10 term is added after convergence, and B2GP-PLYP is a double hybrid. Each species has the spin that is lowest in ωB97M-V, unless all three other functionals put another lower. PBE0, and r²SCAN more so, tend to spread a hole or an extra electron too widely, which makes such ions too stable. An anion counts only if it holds its electron, in ωB97M-V and at its own structure, since the energy of one that doesn't depends on the basis.", "CCSD(T)": "On BHandHLYP's determinant of the same state, in x2c-QZVPPall with diffuse s to f functions (on H, x2c-TZVPPall with diffuse s and p). The empty orbitals are cut to the natural ones with fillings over about 10⁻⁴, and MP2 adds the rest. The valence is correlated, with the outer core of groups 1 to 12 and the filled d shell of groups 13 and 14. It isn't extrapolated to a complete basis.", "shared_terms": "Every method's value includes the same spin–orbit shift, from two-component X2C with Boettger's screening, in a split-valence basis, with 30% exact and 70% non-collinear Slater exchange, whose spin part is scaled where a transition metal's spin would otherwise change. In tests that scaling itself lowered a state by up to 0.14 eV (2% of an ionisation energy), and which states had it isn't recorded. The shift can also miss much of a degenerate level's lowering, which matters most in small radicals of heavy metals. Adiabatic values and thresholds are for 0 K, with the same unscaled zero-point energies. Vertical ones have none. An affinity is positive where the anion lies below the neutral.", "neutrals_whose_search_was_refined_in_PBE0-D3(BJ)_in_dft": ["TiCl3Br", "TiCl2Br", "TiCl3"]}, "checks_against_measurements": ["On 24 measured vertical ionisation energies of transition metals' compounds (d⁰ and d¹⁰ halides and oxides, metallocenes and two carbonyls), ωB97M-V is off by a mean of 0.22 eV (2.3%), which passes the limit of 5% that was set beforehand, as do its trends. Its mean signed error is -0.7%, and its largest is 0.64 eV. Its differences between related molecules are 32% off, and 27 of the 30 that are clearly not zero have the right sign. The other methods' mean errors are PBE0-D3(BJ) 3.5% on 24, r²SCAN-D4 4.2% on 24, B2GP-PLYP-D3(BJ) 4.2% on 24, CCSD(T) 1.6% on 16.", "On 23 measured adiabatic ionisation energies of transition metals' compounds (small oxides, carbonyls, Cp compounds and three monofluorides), ωB97M-V is off by a mean of 0.22 eV (2.9%), which passes the limit of 5% that was set beforehand, as do its trends. It had no case like this one, so this counts as unchecked.", "On 36 measured adiabatic electron affinities of transition metals' compounds (mostly oxides and carbonyls, with only two halides), ωB97M-V is off by a mean of 0.20 eV (9.8%), which passes the limit of 12% that was set beforehand, as do its trends. It had no case like this one, so this counts as unchecked.", "On 14 measured vertical detachment energies (two thirds of them of metal halides' closed-shell anions), ωB97M-V is off by a mean of 0.13 eV (2.7%), but that is too few to judge. It gave no value for 1 more. Its mean signed error is -2.0%, and its largest is 0.22 eV. Its differences between related molecules are 17% off, and 5 of the 5 that are clearly not zero have the right sign. The other methods' mean errors are PBE0-D3(BJ) 11.1% on 14, r²SCAN-D4 15.0% on 14, B2GP-PLYP-D3(BJ) 5.4% on 14, CCSD(T) 1.2% on 14.", "On 16 measured thresholds of dissociative ionisation (of halomethanes, three hydrides and three carbonyls), ωB97M-V is off by a mean of 0.25 eV (2.1%), which passes the limit of 3% that was set beforehand, as do its trends. It had no case like this one, so this counts as unchecked.", "Vertical affinities and the other thresholds have no check of their own."], "check_of_the_search": "120 of these molecules, of up to 25 atoms, were drawn at random and calculated again from other starts, with twice the search. Of 63 main-group ones, 59 kept their ionisation energies and adiabatic affinity within 0.05 eV (about 0.5% of an ionisation energy), and in 1 a value changed by over 0.2 eV or only one search found the ion. Of 57 with a transition metal, 54 kept their ionisation energies and adiabatic affinity within 0.05 eV (about 0.5% of an ionisation energy), and in none a value changed by over 0.2 eV or only one search found the ion.", "check_in_a_second_code": "Psi4 1.11 repeated ωB97M-V's single points for 56 small molecules drawn at random, from its own first guess and with no search for the electronic state. Of 99 adiabatic ionisation energies and affinities, 88 agree within 0.02 eV (about 0.2% of an ionisation energy, or 1% of an affinity), and 9 differ by over 0.1 eV. In 8 of those Psi4's total energies are the higher, as they would be if it stopped in a higher state. The median difference is 0.3 meV. ", "doubts": ["Some of these results are doubtful; see the notes after them."], "ionisation": {"vertical_ionisation_energy": {"eV": {"ωB97M-V": 11.11, "PBE0-D3(BJ)": 10.91, "r²SCAN-D4": 10.74, "B2GP-PLYP-D3(BJ)": 11.07, "CCSD(T)": 11.15}, "agreement": "They agree on its sign, and span 0.41 eV (4% of ωB97M-V's).", "of_which_eV": {"spin–orbit": -0.12}}, "adiabatic_ionisation_energy": {"eV": {"ωB97M-V": 10.76, "PBE0-D3(BJ)": 10.66, "r²SCAN-D4": 10.65, "B2GP-PLYP-D3(BJ)": 10.78, "CCSD(T)": 10.86}, "agreement": "They agree on its sign, and span 0.21 eV (2% of ωB97M-V's).", "of_which_eV": {"zero-point": -0.01, "spin–orbit": -0.02}}, "the_ion's_relaxation_from_the_neutral's_structure_in_ωB97M-V_eV": -0.44, "the_orbital_that_is_emptied_in_ωB97M-V": {"percent_on": {"Br 4p": 76, "Cl 3p": 21}, "rms_radius_Å": 1.9, "without_that_electron_it_is_a": "doublet"}}, "attachment": {"vertical_electron_affinity": {"eV": {"ωB97M-V": 2.59, "PBE0-D3(BJ)": 2.36, "r²SCAN-D4": 1.95, "B2GP-PLYP-D3(BJ)": 2.1, "CCSD(T)": 2.25}, "agreement": "They agree on its sign, and span 0.64 eV (25% of ωB97M-V's).", "of_which_eV": {"spin–orbit": 0.0}}, "adiabatic_electron_affinity": {"eV": {"ωB97M-V": 3.16, "PBE0-D3(BJ)": 2.87, "r²SCAN-D4": 2.48, "B2GP-PLYP-D3(BJ)": 2.64, "CCSD(T)": 2.75}, "agreement": "They agree on its sign, and span 0.68 eV (22% of ωB97M-V's).", "of_which_eV": {"zero-point": 0.03, "spin–orbit": 0.0}}, "anion's_vertical_detachment_energy": {"eV": {"ωB97M-V": 3.58, "PBE0-D3(BJ)": 3.28, "r²SCAN-D4": 2.79, "B2GP-PLYP-D3(BJ)": 2.99, "CCSD(T)": 3.14}, "agreement": "They agree on its sign, and span 0.79 eV (22% of ωB97M-V's).", "of_which_eV": {"spin–orbit": 0.0}}, "the_ion's_relaxation_from_the_neutral's_structure_in_ωB97M-V_eV": -0.54, "the_extra_electron's_orbital_in_the_relaxed_anion_in_ωB97M-V": {"percent_on": {"Ti 3d": 72, "Cl 3p": 14, "Br 4p": 6, "beyond the free atoms' filled and partly filled shells": 8}, "rms_radius_Å": 1.3, "without_that_electron_it_is_a": "singlet"}}, "breaking": {"a_threshold_is": "The least energy that an electron has to bring, for two parts at rest in their lowest forms. An ion can appear later than that, since no barrier or rate of breaking is calculated, and attachment happens only at the molecule's resonances, which aren't calculated either. A negative threshold means that the step gives out energy. To break a bond into neutrals or an ion pair, an electron usually has to excite the molecule first, which can take several eV more than the energy given. Only the breaks that are listed were calculated, and another, such as one within a ligand or the loss of H2 or HX, may need less.", "breaks": [{"parts": [{"species": "TiCl2Br", "name": "bromodichlorotitanium", "spins": {"TiCl2Br": "doublet", "TiCl2Br⁺": "singlet", "TiCl2Br⁻": "triplet"}, "in_ωB97M-V_eV": {"adiabatic ionisation energy": 9.09, "adiabatic electron affinity": 2.28}}, {"species": "Cl", "name": "chlorine atom", "spins": {"Cl": "doublet", "Cl⁺": "triplet", "Cl⁻": "singlet"}, "in_ωB97M-V_eV": {"adiabatic ionisation energy": 12.99, "adiabatic electron affinity": 3.59}}], "thresholds": [{"bond dissociation energy at 0 K": "TiCl3Br → TiCl2Br + Cl", "eV": {"ωB97M-V": 3.61, "PBE0-D3(BJ)": 3.8, "r²SCAN-D4": 4.16, "B2GP-PLYP-D3(BJ)": 4.05, "CCSD(T)": 3.98}, "agreement": "They agree on its sign, and span 0.55 eV (15% of ωB97M-V's).", "of_which_eV": {"zero-point": -0.06, "spin–orbit": -0.04}}, {"dissociative ionisation": "e⁻ + TiCl3Br → TiCl2Br⁺ + Cl + 2 e⁻", "eV": {"ωB97M-V": 12.7, "PBE0-D3(BJ)": 12.67, "r²SCAN-D4": 12.72, "B2GP-PLYP-D3(BJ)": 12.65, "CCSD(T)": 12.71}, "agreement": "They agree on its sign, and span 0.07 eV (1% of ωB97M-V's).", "of_which_eV": {"zero-point": -0.04, "spin–orbit": -0.04}, "dissociation_energy_of_TiCl3Br⁺_into_these_in_ωB97M-V_eV": 1.94}, {"dissociative ionisation": "e⁻ + TiCl3Br → TiCl2Br + Cl⁺ + 2 e⁻", "eV": {"ωB97M-V": 16.59, "PBE0-D3(BJ)": 16.77, "r²SCAN-D4": 17.19, "B2GP-PLYP-D3(BJ)": 16.94, "CCSD(T)": 16.88}, "agreement": "They agree on its sign, and span 0.60 eV (4% of ωB97M-V's).", "of_which_eV": {"zero-point": -0.06, "spin–orbit": -0.01}, "dissociation_energy_of_TiCl3Br⁺_into_these_in_ωB97M-V_eV": 5.83}, {"dissociative attachment": "e⁻ + TiCl3Br → TiCl2Br⁻ + Cl", "eV": {"ωB97M-V": 1.33, "PBE0-D3(BJ)": 1.67, "r²SCAN-D4": 2.24, "B2GP-PLYP-D3(BJ)": 1.98, "CCSD(T)": 1.93}, "agreement": "They agree on its sign, and span 0.91 eV (68% of ωB97M-V's).", "of_which_eV": {"zero-point": -0.08, "spin–orbit": -0.04}, "dissociation_energy_of_TiCl3Br⁻_into_these_in_ωB97M-V_eV": 4.49}, {"dissociative attachment": "e⁻ + TiCl3Br → TiCl2Br + Cl⁻", "eV": {"ωB97M-V": 0.02, "PBE0-D3(BJ)": 0.28, "r²SCAN-D4": 0.59, "B2GP-PLYP-D3(BJ)": 0.54, "CCSD(T)": 0.46}, "agreement": "They leave its sign open, as one is within 0.05 eV of zero, and span 0.57 eV.", "of_which_eV": {"zero-point": -0.06, "spin–orbit": 0.0}, "dissociation_energy_of_TiCl3Br⁻_into_these_in_ωB97M-V_eV": 3.18}, {"ion pair": "e⁻ + TiCl3Br → TiCl2Br⁺ + Cl⁻ + e⁻", "eV": {"ωB97M-V": 9.12, "PBE0-D3(BJ)": 9.15, "r²SCAN-D4": 9.15, "B2GP-PLYP-D3(BJ)": 9.14, "CCSD(T)": 9.19}, "agreement": "They agree on its sign, and span 0.07 eV (1% of ωB97M-V's).", "of_which_eV": {"zero-point": -0.04, "spin–orbit": 0.0}}]}, {"parts": [{"species": "TiCl3", "name": "titanium trichloride", "spins": {"TiCl3": "doublet", "TiCl3⁺": "singlet", "TiCl3⁻": "triplet"}, "in_ωB97M-V_eV": {"adiabatic ionisation energy": 9.18, "adiabatic electron affinity": 2.18}}, {"species": "Br", "name": "bromine atom", "spins": {"Br": "doublet", "Br⁺": "triplet", "Br⁻": "singlet"}, "in_ωB97M-V_eV": {"adiabatic ionisation energy": 11.71, "adiabatic electron affinity": 3.23}}], "thresholds": [{"bond dissociation energy at 0 K": "TiCl3Br → TiCl3 + Br", "eV": {"ωB97M-V": 2.85, "PBE0-D3(BJ)": 3.14, "r²SCAN-D4": 3.52, "B2GP-PLYP-D3(BJ)": 3.42, "CCSD(T)": 3.3}, "agreement": "They agree on its sign, and span 0.67 eV (24% of ωB97M-V's).", "of_which_eV": {"zero-point": -0.05, "spin–orbit": -0.15}}, {"dissociative ionisation": "e⁻ + TiCl3Br → TiCl3⁺ + Br + 2 e⁻", "eV": {"ωB97M-V": 12.02, "PBE0-D3(BJ)": 12.12, "r²SCAN-D4": 12.19, "B2GP-PLYP-D3(BJ)": 12.17, "CCSD(T)": 12.15}, "agreement": "They agree on its sign, and span 0.17 eV (1% of ωB97M-V's).", "of_which_eV": {"zero-point": -0.02, "spin–orbit": -0.15}, "dissociation_energy_of_TiCl3Br⁺_into_these_in_ωB97M-V_eV": 1.26}, {"dissociative ionisation": "e⁻ + TiCl3Br → TiCl3 + Br⁺ + 2 e⁻", "eV": {"ωB97M-V": 14.56, "PBE0-D3(BJ)": 14.89, "r²SCAN-D4": 15.33, "B2GP-PLYP-D3(BJ)": 15.09, "CCSD(T)": 14.97}, "agreement": "They agree on its sign, and span 0.77 eV (5% of ωB97M-V's).", "of_which_eV": {"zero-point": -0.05, "spin–orbit": -0.2}, "dissociation_energy_of_TiCl3Br⁺_into_these_in_ωB97M-V_eV": 3.8}, {"dissociative attachment": "e⁻ + TiCl3Br → TiCl3⁻ + Br", "eV": {"ωB97M-V": 0.67, "PBE0-D3(BJ)": 1.11, "r²SCAN-D4": 1.68, "B2GP-PLYP-D3(BJ)": 1.42, "CCSD(T)": 1.34}, "agreement": "They agree on its sign, and span 1.01 eV (151% of ωB97M-V's).", "of_which_eV": {"zero-point": -0.07, "spin–orbit": -0.15}, "dissociation_energy_of_TiCl3Br⁻_into_these_in_ωB97M-V_eV": 3.83}, {"dissociative attachment": "e⁻ + TiCl3Br → TiCl3 + Br⁻", "eV": {"ωB97M-V": -0.38, "PBE0-D3(BJ)": -0.12, "r²SCAN-D4": 0.19, "B2GP-PLYP-D3(BJ)": 0.18, "CCSD(T)": 0.03}, "agreement": "They disagree on its sign, and span 0.57 eV (150% of ωB97M-V's).", "of_which_eV": {"zero-point": -0.05, "spin–orbit": 0.01}, "dissociation_energy_of_TiCl3Br⁻_into_these_in_ωB97M-V_eV": 2.77}, {"ion pair": "e⁻ + TiCl3Br → TiCl3⁺ + Br⁻ + e⁻", "eV": {"ωB97M-V": 8.79, "PBE0-D3(BJ)": 8.86, "r²SCAN-D4": 8.86, "B2GP-PLYP-D3(BJ)": 8.94, "CCSD(T)": 8.89}, "agreement": "They agree on its sign, and span 0.15 eV (2% of ωB97M-V's).", "of_which_eV": {"zero-point": -0.02, "spin–orbit": 0.01}}]}], "notes": ["In ωB97M-V the lowest dissociative ionisation here is e⁻ + TiCl3Br → TiCl3⁺ + Br + 2 e⁻, at 12.02 eV. It's the lowest in the other methods too.", "In ωB97M-V the lowest dissociative attachment here is e⁻ + TiCl3Br → TiCl3 + Br⁻, at -0.38 eV. It's the lowest in the other methods too."]}, "structures": [{"species": "TiCl3Br", "spin": "singlet", "in_ωB97X-D3(BJ)": {"parts": [{"part": "Ti", "count": 1, "Hirshfeld_charge_e": 0.39}, {"part": "Cl", "count": 3, "distances_Å": {"Ti–Cl": 2.156}, "Hirshfeld_charge_e": -0.1}, {"part": "Br", "count": 1, "distances_Å": {"Ti–Br": 2.303}, "Hirshfeld_charge_e": -0.07}], "angles_degrees": {"Br–Ti–Cl": [109], "Cl–Ti–Cl": [110]}, "zero_point_energy_eV": 0.152, "harmonic_wavenumbers_cm⁻¹": "102 102 123 130 131 346 471 521 522", "atoms_Å": "Ti 0.000 0.000 0.000; Cl 0.082 1.504 1.542; Cl -0.539 -1.898 0.868; Cl -1.462 0.560 -1.482; Br 2.066 -0.182 -1.000"}}, {"species": "TiCl3Br⁺", "spin": "doublet", "⟨S²⟩_in_ωB97M-V": 0.76, "starts_relaxed": {"by the learned potential": 22, "by DFT": 10}, "in_ωB97X-D3(BJ)": {"parts": [{"part": "Ti", "count": 1, "Hirshfeld_charge_e": 0.53, "Hirshfeld_spin": -0.02}, {"part": "Cl", "count": 2, "distances_Å": {"Ti–Cl": 2.104}, "Hirshfeld_charge_e": 0.04, "Hirshfeld_spin": 0.01}, {"part": "Cl", "count": 1, "distances_Å": {"Ti–Cl": 2.185}, "Hirshfeld_charge_e": 0.09, "Hirshfeld_spin": 0.31}, {"part": "Br", "count": 1, "distances_Å": {"Ti–Br": 2.43}, "Hirshfeld_charge_e": 0.32, "Hirshfeld_spin": 0.71}], "angles_degrees": {"Br–Ti–Cl": [76, 114], "Cl–Ti–Cl": [115, 116]}, "zero_point_energy_eV": 0.144, "harmonic_wavenumbers_cm⁻¹": "71 76 107 109 128 268 416 554 590", "atoms_Å": "Ti 0.000 0.000 0.000; Cl -0.067 1.369 1.596; Cl 0.106 -2.111 0.554; Cl -1.257 0.469 -1.621; Br 2.251 -0.645 -0.649"}}, {"species": "TiCl3Br⁻", "spin": "doublet", "⟨S²⟩_in_ωB97M-V": 0.75, "starts_relaxed": {"by the learned potential": 22, "by DFT": 9}, "in_ωB97X-D3(BJ)": {"parts": [{"part": "Ti", "count": 1, "Hirshfeld_charge_e": 0.24, "Hirshfeld_spin": 0.9}, {"part": "Cl", "count": 3, "distances_Å": {"Ti–Cl": 2.275}, "Hirshfeld_charge_e": -0.31, "Hirshfeld_spin": 0.03}, {"part": "Br", "count": 1, "distances_Å": {"Ti–Br": 2.436}, "Hirshfeld_charge_e": -0.32, "Hirshfeld_spin": 0.03}], "angles_degrees": {"Br–Ti–Cl": [106, 110, 111], "Cl–Ti–Cl": [106, 112, 113]}, "zero_point_energy_eV": 0.119, "harmonic_wavenumbers_cm⁻¹": "40 83 97 99 115 278 373 400 431", "atoms_Å": "Ti 0.000 0.000 0.000; Cl 0.036 1.645 1.571; Cl -0.490 -2.023 0.910; Cl -1.534 0.664 -1.544; Br 2.188 -0.254 -1.040"}}], "notes_on_the_results": {"doubts": ["ωB97M-V is 0.67 eV from CCSD(T) for e⁻ + TiCl3Br → TiCl3⁻ + Br (and over 0.35 eV for the adiabatic electron affinity, the anion's vertical detachment energy and 6 more thresholds), so the main value is unsure.", "CCSD(T) is unsure, since its triples move it by 1.06 eV for e⁻ + TiCl3Br → TiCl2Br⁻ + Cl (and over 0.6 eV for the vertical electron affinity, the adiabatic electron affinity, the anion's vertical detachment energy and 7 more thresholds)."]}, "run_times": ["ωB97X-D3(BJ) relaxations of a neutral species, with its vibrations, and its single points in four functionals and with spin–orbit coupling, and its ions at that structure, its Hartree–Fock orbitals and its dipole in small fields, in PySCF, 5 runs (1 to 5 atoms): 18 to 758 s each on 4 vCPUs (AMD EPYC, Intel Xeon).", "CCSD(T) in a quadruple-zeta basis, in PySCF, 18 runs (4 to 5 atoms): 82 to 2,709 s each on 16 vCPUs (AMD EPYC, Intel Xeon).", "search over the ions' shapes, conformers and spins, with the learned potential OrbMol-v2, 3 runs (4 to 5 atoms): 17 to 21 s each on 4 vCPUs (AMD EPYC).", "ωB97X-D3(BJ) relaxations of a cation, with its vibrations, and its single points in four functionals and with spin–orbit coupling, in PySCF, 5 runs (1 to 5 atoms): 14 to 1,074 s each on 4 vCPUs (AMD EPYC).", "ωB97X-D3(BJ) relaxations of an anion, with its vibrations, and its single points in four functionals and with spin–orbit coupling, in PySCF, 5 runs (1 to 5 atoms): 13 to 1,835 s each on 4 vCPUs (AMD EPYC).", "CCSD(T) in a quadruple-zeta basis, in PySCF, 6 runs (1 atoms): 6 to 16 s each on 4 vCPUs (AMD EPYC)."]}